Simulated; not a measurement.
{"series": "On fluorinated α-Al₂O₃(0001), with 10.2 F per nm², one Al atom takes one acnac after another", "what_changes": "their number", "about": "These values are gathered from the members' own records, and the series may have further members that aren't given here. A pair of members is compared in the methods that have both. The methods disagree on it if two put it in opposite orders, each by more than any stated margin, and it's otherwise too close to tell if one is within that margin. Signs are counted likewise. A percentage is null where the mean size is within the margin. Agreement between methods doesn't show that they're right.", "quantities": [{"quantity": "the energy to take up the last ligand from its acid, in eV", "methods_and_checks": ["A model of a step in thermal atomic layer etching. Materials and reagents are varied systematically, so this pair needn't be a known or workable etch. Each value is the energy of its equation's right side less the left, so a large positive one is a very unfavourable step. What isn't in square brackets is a gas. Each gas is the one written molecule, though some would condense or form dimers, as those of Al and Ga do strongly. Plane-wave PAW DFT, with no zero-point terms. Learned potentials proposed the structures, r²SCAN+rVV10 converged them, and any other method is a single point on those. RPBE has no dispersion term, so can put a state that dispersion binds, as it does a large adsorbed molecule, far too high. This sort missed our check against the temperatures at which chlorosilanes and TiCl₄ begin to etch fluoride powders, which tests only an order. Over 17 cases, the energy of an atom's whole removal from one flat face in r²SCAN+rVV10 put 28 of 38 like pairs (74%) in the measured order, where the mark was 75% and chance gives 50%. Those cases rest on seven slabs, and no other ligand or sort of surface was tested. With two or more ligands on the atom, one search alone can miss a far lower form. "], "members": [{"member": "1", "note": "[surface] + Hacnac → [Al with 1 acnac] + HF. It starts from a rebuilt surface, 0.97 eV below the prepared one in r²SCAN+rVV10, in which the Al atom has moved 5.5 Å and has 3 F and 3 O as neighbours. acnac is 4-iminopent-2-en-2-olate. Its own record lists a doubt.", "r²SCAN+rVV10": -1.67, "HSE06-D3(BJ)": -1.81, "rev-vdW-DF2": -1.55, "RPBE": -0.86, "ωB97M-V": -1.76}, {"member": "2", "note": "[Al with 1 acnac] + Hacnac → [Al with 2 acnac] + HF. It starts from a rebuilt surface, 0.97 eV below the prepared one in r²SCAN+rVV10, in which the Al atom has moved 5.5 Å and has 3 F and 3 O as neighbours. With 2 acnac, 1 of the surface's own F has gone to a new site, and that state's energy includes this, on which the methods can differ much. acnac is 4-iminopent-2-en-2-olate. Its own record lists a doubt.", "r²SCAN+rVV10": -0.47, "HSE06-D3(BJ)": -0.59, "rev-vdW-DF2": -0.39, "RPBE": 0.55, "ωB97M-V": -0.6}, {"member": "3", "note": "[Al with 2 acnac] + Hacnac → [Al with 3 acnac] + HF. It starts from a rebuilt surface, 0.97 eV below the prepared one in r²SCAN+rVV10, in which the Al atom has moved 5.5 Å and has 3 F and 3 O as neighbours. With 2 acnac, 1 of the surface's own F has gone to a new site, and that state's energy includes this, on which the methods can differ much. With 3 acnac, 1 of the surface's own F has gone to a new site, and that state's energy includes this, on which the methods can differ much. acnac is 4-iminopent-2-en-2-olate. By a learned potential, the surface with 3 acnac on its Al atom and 3 F fewer is metastable by about 0.5 eV. Its own record lists a doubt.", "r²SCAN+rVV10": 0.15, "HSE06-D3(BJ)": 0.13, "rev-vdW-DF2": 0.27, "RPBE": 2.05, "ωB97M-V": -0.13}], "agreement": {"margin": 0.03, "all methods but RPBE": {"on_each_member's_sign": {"agree": 2, "disagree": 1}, "on_each_pair's_order": {"agree": 3, "disagree": 0}}, "all methods": {"on_each_member's_sign": {"agree": 1, "disagree": 2}, "on_each_pair's_order": {"agree": 3, "disagree": 0}}, "HSE06-D3(BJ) against r²SCAN+rVV10": {"on_each_member's_sign": {"agree": 3, "disagree": 0}, "on_each_pair's_order": {"agree": 3, "disagree": 0}, "mean_difference": -0.0933, "mean_absolute_difference_as_percent_of_the_mean_size": 12.2, "mean_absolute_difference_in_changes_between_members_as_percent_of_their_mean_size": 6.6}, "rev-vdW-DF2 against r²SCAN+rVV10": {"on_each_member's_sign": {"agree": 3, "disagree": 0}, "on_each_pair's_order": {"agree": 3, "disagree": 0}, "mean_difference": 0.107, "mean_absolute_difference_as_percent_of_the_mean_size": 14.0, "mean_absolute_difference_in_changes_between_members_as_percent_of_their_mean_size": 2.2}, "ωB97M-V against r²SCAN+rVV10": {"on_each_member's_sign": {"agree": 2, "disagree": 1}, "on_each_pair's_order": {"agree": 3, "disagree": 0}, "mean_difference": -0.167, "mean_absolute_difference_as_percent_of_the_mean_size": 21.8, "mean_absolute_difference_in_changes_between_members_as_percent_of_their_mean_size": 10.4}, "RPBE against r²SCAN+rVV10": {"on_each_member's_sign": {"agree": 2, "disagree": 1}, "on_each_pair's_order": {"agree": 3, "disagree": 0}, "mean_difference": 1.24, "mean_absolute_difference_as_percent_of_the_mean_size": 162.9, "mean_absolute_difference_in_changes_between_members_as_percent_of_their_mean_size": 59.9}}}, {"quantity": "the energy for the atom to leave with its ligands, in eV", "methods_and_checks": ["A model of a step in thermal atomic layer etching. Materials and reagents are varied systematically, so this pair needn't be a known or workable etch. Each value is the energy of its equation's right side less the left, so a large positive one is a very unfavourable step. What isn't in square brackets is a gas. Each gas is the one written molecule, though some would condense or form dimers, as those of Al and Ga do strongly. Plane-wave PAW DFT, with no zero-point terms. Learned potentials proposed the structures, r²SCAN+rVV10 converged them, and any other method is a single point on those. RPBE has no dispersion term, so can put a state that dispersion binds, as it does a large adsorbed molecule, far too high. This sort missed our check against the temperatures at which chlorosilanes and TiCl₄ begin to etch fluoride powders, which tests only an order. Over 17 cases, the energy of an atom's whole removal from one flat face in r²SCAN+rVV10 put 28 of 38 like pairs (74%) in the measured order, where the mark was 75% and chance gives 50%. Those cases rest on seven slabs, and no other ligand or sort of surface was tested. With two or more ligands on the atom, one search alone can miss a far lower form. "], "members": [{"member": "1", "note": "[Al with 1 acnac] → [vacancy] + AlF₂(acnac). It starts from a rebuilt surface, 0.97 eV below the prepared one in r²SCAN+rVV10, in which the Al atom has moved 5.5 Å and has 3 F and 3 O as neighbours. Its own record lists a doubt.", "r²SCAN+rVV10": 5.04, "HSE06-D3(BJ)": 5.01, "rev-vdW-DF2": 4.49, "RPBE": 2.93, "ωB97M-V": 5.0}, {"member": "2", "note": "[Al with 2 acnac] → [vacancy] + AlF(acnac)₂. It starts from a rebuilt surface, 0.97 eV below the prepared one in r²SCAN+rVV10, in which the Al atom has moved 5.5 Å and has 3 F and 3 O as neighbours. With 2 acnac, 1 of the surface's own F has gone to a new site, and that state's energy includes this, on which the methods can differ much. Its own record lists a doubt.", "r²SCAN+rVV10": 5.7, "HSE06-D3(BJ)": 5.79, "rev-vdW-DF2": 5.13, "RPBE": 2.87, "ωB97M-V": 5.77}, {"member": "3", "note": "[Al with 3 acnac] → [vacancy] + Al(acnac)₃. It starts from a rebuilt surface, 0.97 eV below the prepared one in r²SCAN+rVV10, in which the Al atom has moved 5.5 Å and has 3 F and 3 O as neighbours. With 3 acnac, 1 of the surface's own F has gone to a new site, and that state's energy includes this, on which the methods can differ much. By a learned potential, the surface with 3 acnac on its Al atom and 3 F fewer is metastable by about 0.5 eV. Its own record lists a doubt.", "r²SCAN+rVV10": 6.02, "HSE06-D3(BJ)": 6.11, "rev-vdW-DF2": 5.36, "RPBE": 1.68, "ωB97M-V": 6.3}], "agreement": {"margin": 0.03, "all methods but RPBE": {"on_each_member's_sign": {"agree": 3, "disagree": 0}, "on_each_pair's_order": {"agree": 3, "disagree": 0}}, "all methods": {"on_each_member's_sign": {"agree": 3, "disagree": 0}, "on_each_pair's_order": {"agree": 0, "disagree": 3}}, "HSE06-D3(BJ) against r²SCAN+rVV10": {"on_each_member's_sign": {"agree": 3, "disagree": 0}, "on_each_pair's_order": {"agree": 3, "disagree": 0}, "mean_difference": 0.05, "mean_absolute_difference_as_percent_of_the_mean_size": 1.3, "mean_absolute_difference_in_changes_between_members_as_percent_of_their_mean_size": 12.2}, "rev-vdW-DF2 against r²SCAN+rVV10": {"on_each_member's_sign": {"agree": 3, "disagree": 0}, "on_each_pair's_order": {"agree": 3, "disagree": 0}, "mean_difference": -0.593, "mean_absolute_difference_as_percent_of_the_mean_size": 10.6, "mean_absolute_difference_in_changes_between_members_as_percent_of_their_mean_size": 11.2}, "ωB97M-V against r²SCAN+rVV10": {"on_each_member's_sign": {"agree": 3, "disagree": 0}, "on_each_pair's_order": {"agree": 3, "disagree": 0}, "mean_difference": 0.103, "mean_absolute_difference_as_percent_of_the_mean_size": 2.3, "mean_absolute_difference_in_changes_between_members_as_percent_of_their_mean_size": 32.7}, "RPBE against r²SCAN+rVV10": {"on_each_member's_sign": {"agree": 3, "disagree": 0}, "on_each_pair's_order": {"agree": 0, "disagree": 3}, "mean_difference": -3.09, "mean_absolute_difference_as_percent_of_the_mean_size": 55.4, "mean_absolute_difference_in_changes_between_members_as_percent_of_their_mean_size": 227.6}}}, {"quantity": "the energy of the whole removal from this site, in eV", "methods_and_checks": ["A model of a step in thermal atomic layer etching. Materials and reagents are varied systematically, so this pair needn't be a known or workable etch. Each value is the energy of its equation's right side less the left, so a large positive one is a very unfavourable step. What isn't in square brackets is a gas. Each gas is the one written molecule, though some would condense or form dimers, as those of Al and Ga do strongly. Plane-wave PAW DFT, with no zero-point terms. Learned potentials proposed the structures, r²SCAN+rVV10 converged them, and any other method is a single point on those. RPBE has no dispersion term, so can put a state that dispersion binds, as it does a large adsorbed molecule, far too high. This sort missed our check against the temperatures at which chlorosilanes and TiCl₄ begin to etch fluoride powders, which tests only an order. Over 17 cases, the energy of an atom's whole removal from one flat face in r²SCAN+rVV10 put 28 of 38 like pairs (74%) in the measured order, where the mark was 75% and chance gives 50%. Those cases rest on seven slabs, and no other ligand or sort of surface was tested. With two or more ligands on the atom, one search alone can miss a far lower form. "], "members": [{"member": "1", "note": "[surface] + Hacnac → [vacancy] + AlF₂(acnac) + HF. It starts from a rebuilt surface, 0.97 eV below the prepared one in r²SCAN+rVV10, in which the Al atom has moved 5.5 Å and has 3 F and 3 O as neighbours. Its own record lists a doubt.", "r²SCAN+rVV10": 3.37, "HSE06-D3(BJ)": 3.19, "rev-vdW-DF2": 2.94, "RPBE": 2.07, "ωB97M-V": 3.23}, {"member": "2", "note": "[surface] + 2 Hacnac → [vacancy] + AlF(acnac)₂ + 2 HF. It starts from a rebuilt surface, 0.97 eV below the prepared one in r²SCAN+rVV10, in which the Al atom has moved 5.5 Å and has 3 F and 3 O as neighbours. Its own record lists a doubt.", "r²SCAN+rVV10": 3.56, "HSE06-D3(BJ)": 3.38, "rev-vdW-DF2": 3.2, "RPBE": 2.56, "ωB97M-V": 3.4}, {"member": "3", "note": "[surface] + 3 Hacnac → [vacancy] + Al(acnac)₃ + 3 HF. It starts from a rebuilt surface, 0.97 eV below the prepared one in r²SCAN+rVV10, in which the Al atom has moved 5.5 Å and has 3 F and 3 O as neighbours. Its own record lists a doubt.", "r²SCAN+rVV10": 4.03, "HSE06-D3(BJ)": 3.84, "rev-vdW-DF2": 3.69, "RPBE": 3.43, "ωB97M-V": 3.8}], "agreement": {"margin": 0.03, "all methods but RPBE": {"on_each_member's_sign": {"agree": 3, "disagree": 0}, "on_each_pair's_order": {"agree": 3, "disagree": 0}}, "all methods": {"on_each_member's_sign": {"agree": 3, "disagree": 0}, "on_each_pair's_order": {"agree": 3, "disagree": 0}}, "HSE06-D3(BJ) against r²SCAN+rVV10": {"on_each_member's_sign": {"agree": 3, "disagree": 0}, "on_each_pair's_order": {"agree": 3, "disagree": 0}, "mean_difference": -0.183, "mean_absolute_difference_as_percent_of_the_mean_size": 5.0, "mean_absolute_difference_in_changes_between_members_as_percent_of_their_mean_size": 1.5}, "rev-vdW-DF2 against r²SCAN+rVV10": {"on_each_member's_sign": {"agree": 3, "disagree": 0}, "on_each_pair's_order": {"agree": 3, "disagree": 0}, "mean_difference": -0.377, "mean_absolute_difference_as_percent_of_the_mean_size": 10.3, "mean_absolute_difference_in_changes_between_members_as_percent_of_their_mean_size": 13.6}, "ωB97M-V against r²SCAN+rVV10": {"on_each_member's_sign": {"agree": 3, "disagree": 0}, "on_each_pair's_order": {"agree": 3, "disagree": 0}, "mean_difference": -0.177, "mean_absolute_difference_as_percent_of_the_mean_size": 4.8, "mean_absolute_difference_in_changes_between_members_as_percent_of_their_mean_size": 13.6}, "RPBE against r²SCAN+rVV10": {"on_each_member's_sign": {"agree": 3, "disagree": 0}, "on_each_pair's_order": {"agree": 3, "disagree": 0}, "mean_difference": -0.967, "mean_absolute_difference_as_percent_of_the_mean_size": 26.5, "mean_absolute_difference_in_changes_between_members_as_percent_of_their_mean_size": 106.1}}}]}